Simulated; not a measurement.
{"formula": "Zr3Ru3SiP2", "space_group": "P-62m", "property": "Bader charges", "method": {"name": "r²SCAN, with Bader's analysis of the density", "program": "our DFT code", "known_error": "In our tests on over 100 crystals, our DFT code's and VASP's mean charges of an element differed by 0.01 e in the median, and by about 0.3 e at most, in perchlorates, where our DFT code's match a calculation with all the electrons."}, "notes": ["A Bader charge is not an oxidation state: in a salt it's usually smaller, and in an alloy it also counts how the atoms share the space.", "Our own script averages the atoms' charges, and gives any maximum of the density on a bond between two like atoms of a non-metal or metalloid to those atoms.", "Electrons between the atoms, as in an electride, count as an atom's unless the density has a maximum there."], "structure": {"cell": {"a": 6.481, "c": 3.813}, "sites": [["Zr", "3f", 0.4244, 0, 0], ["Ru", "3g", 0.7538, 0, 0.5], ["Si", "1a", 0, 0, 0], ["P", "2d", "1/3", "2/3", 0.5]], "relaxed_in": "r²SCAN", "starting_structure": "a calculated one, made by putting other elements into a structure from the Materials Project or the Crystallography Open Database and relaxing it with the learned potential PET-OMat"}, "values": {"mean_charges_e": {"Zr": 1.66, "Ru": -0.73, "Si": -0.01, "P": -1.38}, "mean_basin_volumes_Å3": {"Zr": 12.9, "Ru": 17.4, "Si": 12.7, "P": 17.6}}, "ground_state": {"method": "r²SCAN", "program": "our DFT code", "energy_above_hull_meV_per_atom": 0, "magnetic_order": "none"}, "run_times": {"this_property": ["Our DFT code, r²SCAN single point with Bader charges (9 atoms, 832 k-points): 37 s on 4 vCPUs (AMD EPYC)."]}}